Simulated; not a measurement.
{"fragment": "F", "formula": "F", "covered_by": "Si*, 21 in the cell, or 16.9 a nm²", "face": "tetragonal MoSi₂(112)", "about": "Part of a network of reactions for the thermal atomic layer deposition of MoSi2 on itself. The slab was cut from the crystal at rev-vdW-DF2's lattice (a = 3.215, c = 7.867 Å), and is 8.3 Å thick, with its lowest 57% of atoms held and Si outermost. In rev-vdW-DF2 it had the lowest surface energy of 19 endings of 9 low-index faces that aren't polar, each in its smallest cell, at chemical potentials midway between those of the film's equilibria with its two neighbouring solids. In rev-vdW-DF2's tests of this slab with Cl, CO and an adatom, a finer k-mesh than the energies' moved an energy of adsorption by up to 0.02 eV (1.8%), a wider cell (where the site was the same) by 0.03 eV (2.3%), and more held layers by 0.09 eV (7.4%), where the percentages are of those energies' mean size. Its outer atoms shift off their symmetric places, in patterns that lie within 0.02 eV a cell of one another. The film is taken to be this form of the crystal, though it may grow in another, or be amorphous.", "method": "Plane-wave PAW DFT in our DFT code. rev-vdW-DF2 made the structures and vibrations, from starts that learned potentials proposed, and r²SCAN+rVV10, optB88-vdW and RPBE are single points on those structures. optB88-vdW is close kin to rev-vdW-DF2, so their agreement shows little. RPBE has no dispersion, so it binds large fragments too weakly, to the slab and to each other. A star marks what is adsorbed. Energies are electronic, with no zero-point energy unless they say so. PET-MAD ran with D3 dispersion. The slab is Mo24Si60, with its lowest 48 atoms held, in a cell of 1.24 nm² by 27.5 Å, with a dipole correction. Its k-mesh is 2×2 shifted for structures and 3×3 for energies, which are extrapolated from a Gaussian smearing of 0.2 eV. Each energy had a search for lower electronic states. rev-vdW-DF2's also tested for a magnet, and the other methods have spin only where it found one. In a bond or a structure the slab's atoms are marked (s) and the layer's (l), and z is from the slab's highest atom under the layer alone. Atoms count as bonded within 1.22 times the sum of their covalent radii plus 0.1 Å, and hollows of different stacking aren't told apart. Wavenumbers are with the slab held still, so by the reduced mass the stretch of a bond to one of its atoms is too low, by up to about half where that atom is much the lighter. The layer is held still too, so the stretch of a heavy atom's bond to one of its light atoms can be several times too low. The layer serves as the surface. Its atoms stay near their places in the lowest arrangement found in which all touch the slab, and none of the slab's moves by over about 1.8 Å. Each energy is taken against that layer alone. Whatever the equation names is added to the whole layer. Whether such a layer would form, or last at a process's temperature, isn't tested here.", "the_layer_alone_in_rev-vdW-DF2": {"copies_by_their_bonds": {"Si to 1 Si": 10, "Si to 1 Mo and 2 Si": 5, "Si to 1 Mo and 3 Si": 2, "no bond to the slab": 2, "Si to 1 Mo and 1 Si": 1, "Si to 1 Mo and 4 Si": 1}, "contacts_of_bonding_length_between_copies": {"Si–Si": 33}, "it_rebuilds_the_face": "It moves atoms of the slab by up to about 1.6 Å."}, "known_errors": ["Against 9 binding energies of H, O and small molecules on Ru, Rh and Ir, derived from measurements, the mean absolute error was 0.33 eV (29% of the mean size) in rev-vdW-DF2, 0.49 (43%) in r²SCAN+rVV10, 0.33 (29%) in optB88-vdW and 0.29 (25%) in RPBE. In rev-vdW-DF2, all of them were too strong. RPBE's error is mostly that of NH₃ and two alkanes, which it binds too weakly or not at all. In rev-vdW-DF2, 7 differences between them of over 0.2 eV (0.61 on average) were 25% off, and 100% had the right sign. So rev-vdW-DF2 missed our pass mark (0.2 eV and 25%, with differences under 50% off and 85% right in sign). Trends between faces are barely tested. No measured case had a halogen, a precursor or a large ligand, or was on Mo or a compound.", "That check is of clean faces. Among spectators only two values were checked, water's binding among O on Ru and CO's barrier to burning among O on Rh (with 0.44 of a layer, against the measured 0.5), and the mean absolute error was 0.18 eV (20% of the mean size) in rev-vdW-DF2, 0.33 (37%) in r²SCAN+rVV10, 0.18 (21%) in optB88-vdW and 0.27 (30%) in RPBE. These are too few for a pass.", "A lower arrangement may exist. A fragment that is no step's reactant has seldom had such a start.", "Of 161 random states and tops on covered faces, a search twice as long from another seed found one lower by over 0.1 eV for 29 (18%), by 1.12 eV at most, and only a higher one for 25. It found one for 1 of the 2 that had none.", "In 14 random cases with no spin in the narrower cells, VASP's r²SCAN+rVV10 gave the saddles' heights over their two ends within 0.008 eV of this program's on average (1.0% of their mean size), and 0.04 eV at worst."], "search": "The learned potential PET-MAD relaxed 32 starts. Another learned potential relaxed the lowest again, with more starts. DFT relaxed 3 of the proposed structures.", "reaction": "F(g) → F*", "its_energy_eV": {"covered": {"rev-vdW-DF2": -5.7, "r²SCAN+rVV10": -5.62, "optB88-vdW": -5.69, "RPBE": -5.25, "range": "0.45 eV, 8% of their mean size (0.08 eV without RPBE)", "signs": "agree"}, "clean": {"rev-vdW-DF2": -5.61, "r²SCAN+rVV10": -5.55, "optB88-vdW": -5.6, "RPBE": -5.22}}, "rise_from_the_clean_face_eV": {"rev-vdW-DF2": -0.08, "r²SCAN+rVV10": -0.07, "optB88-vdW": -0.09, "RPBE": -0.03, "range": "0.06 eV, of values near zero (0.02 eV without RPBE)", "signs": "too near zero to tell"}, "in_rev-vdW-DF2": {"bonded": "F to 1 Si", "bonded_on_the_clean_face": "F to 1 Si", "bonds_to_the_slab_Å": {"F1–Si(l)": [1.63]}, "bader_charge_e": -0.86, "work_function_eV": {"the_layer_alone": 4.62, "with_it": 4.71}, "structure_Å": "F1 0.00 0.00 4.68; Si(l) -0.22 -0.10 3.07"}, "doubts": ["Some of these results are doubtful; see the notes after them."], "notes_on_the_results": {"doubts": ["F* moves distant atoms of the slab or the layer by up to 0.57 Å, so its energy may include a change of the face itself."]}, "run_times": ["a search for a fragment's layers with the learned potential PET-MAD (113 atoms): 2,237 s on 16 vCPUs (AMD EPYC).", "anneals by molecular dynamics, and relaxations with a learned potential, and not DFT (105 atoms): 147 s on one shared H100.", "relaxations with a learned potential, and not DFT, 2 runs (105 to 106 atoms): 1 to 5 s each on one shared H100.", "rev-vdW-DF2 relaxation of a slab in our DFT code, 8 runs (105 to 106 atoms): 83 to 222 s each on 16 vCPUs (AMD EPYC, Intel Xeon).", "rev-vdW-DF2 single point on a slab in our DFT code, with a search for lower electronic states, 6 runs (105 to 106 atoms): 18 to 324 s each on 16 vCPUs (AMD EPYC, Intel Xeon).", "a search for a fragment's poses with the learned potential PET-MAD (106 atoms): 116 s on 16 vCPUs (AMD EPYC).", "r²SCAN+rVV10 single point on a slab in our DFT code, with a search for lower electronic states, 3 runs (105 to 106 atoms): 152 to 304 s each on 16 vCPUs (AMD EPYC, Intel Xeon).", "optB88-vdW single point on a slab in our DFT code, with a search for lower electronic states, 3 runs (105 to 106 atoms): 33 to 49 s each on 16 vCPUs (AMD EPYC).", "RPBE single point on a slab in our DFT code, with a search for lower electronic states, 3 runs (105 to 106 atoms): 45 to 52 s each on 16 vCPUs (AMD EPYC, Intel Xeon).", "rev-vdW-DF2 force constants of an adsorbate by finite differences in our DFT code (106 atoms): 116 s on 16 vCPUs (AMD EPYC)."]}